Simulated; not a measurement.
{"formula": "MgCo2V2O8", "space_group": "C2/m", "property": "electronic permittivity and Born charges", "method": {"name": "HSE06 perturbation theory, with the ions held, on the structure from r²SCAN+U (U = 2.3 eV on Co and 1 eV on V), in its magnetic order", "program": "dft", "known_error": "In our tests of HSE06 on 15 magnetic insulators, beside four in which it gave no value or didn't finish, the electronic permittivity was typically 6% from the measured one, and no crystal's mean error was much over 10%, except in two compounds of Eu, whose values were 20 and 51% too high."}, "notes": ["The indices and the reflectance, at normal incidence, hold well below the gap and above the vibrations, and the polarisability is by Clausius and Mossotti's relation. A single permittivity is a mean over directions, and the single index and the reflectance follow from the mean electronic permittivity. The principal indices are listed lowest first, and the birefringence is their spread.", "Tensors have x along a and y in the plane of a and b, and a Born tensor is that of the atom at its site's listed position, with a row for each direction of the field. An element's sites are numbered in the structure's order.", "The structure's stability wasn't tested in HSE06.", "The remaining notes are on the crystal's structure and ground state.", "In our tests on oxides, the gap in r²SCAN with a U missed measured ones by 0.5 eV on average, and was about as often too wide as too narrow.", "r²SCAN+U can choose the wrong magnetic order, or give one to a crystal that really has none."], "caution": "The crystal's structure or ground state is in some doubt; see the notes after the results.", "structure": {"cell": {"a": 9.871, "b": 5.962, "c": 5.778, "beta": 122.76}, "sites": [["Mg", "2a", 0, 0, 0], ["Co", "4f", 0.25, 0.25, 0.5], ["V", "4i", 0.3771, 0, 0.1237], ["O", "4i", 0.2453, 0, 0.2503], ["O", "4i", 0.2647, 0, 0.7725], ["O", "8j", 0.0044, 0.2675, 0.7639]], "relaxed_in": "r²SCAN+U (U = 2.3 eV on Co and 1 eV on V)", "starting_structure": "a calculated one from the Materials Project"}, "values": {"electronic_permittivity": 4.17, "refractive_index": 2.04, "principal_refractive_indices": [1.974, 2.036, 2.111], "birefringence": 0.137, "reflectance_below_the_gap": 0.117, "electronic_polarisability_Å3_per_formula_unit": 17.5, "electronic_permittivity_tensor": [[4.18, 0, -0.09], [0, 3.9, 0], [-0.09, 0, 4.43]], "born_charges_e": [{"site": "Mg", "mean": 2.49, "tensor": [[2.7, 0, 0.18], [0, 3.2, 0], [0.21, 0, 1.58]]}, {"site": "Co", "mean": 2.48, "tensor": [[2.37, -0.68, -0.14], [-0.76, 2.13, -0.48], [-0.18, -0.56, 2.93]]}, {"site": "V", "mean": 3.83, "tensor": [[4.07, 0, -0.2], [0, 3.41, 0], [-0.24, 0, 4.02]]}, {"site": "O1", "mean": -2.16, "tensor": [[-3.41, 0, 0.9], [0, -1.45, 0], [1.05, 0, -1.61]]}, {"site": "O2", "mean": -1.91, "tensor": [[-0.93, 0, 0.23], [0, -1.16, 0], [0.33, 0, -3.66]]}, {"site": "O3", "mean": -1.74, "tensor": [[-1.73, -0.97, -0.44], [-0.99, -2.26, -0.44], [-0.53, -0.58, -1.24]]}]}, "ground_state": {"method": "r²SCAN+U", "program": "dft", "energy_above_hull_meV_per_atom": 19, "magnetic_order": "antiferromagnetic"}, "notes_on_the_results": {"notes": ["The remaining notes are on the crystal's structure and ground state.", "Learned potentials relaxed some other structures of this formula and put them higher, and DFT didn't calculate them, so one may still be lower."]}, "run_times": {"this_property": ["HSE06 single point (26 atoms, 18 k-points, spin-polarised): 4.6 min on 16 vCPUs (AMD EPYC).", "HSE06 DFPT permittivity and Born charges with their ground state (26 atoms, 18 k-points, further k-points of its own for the field's response, spin-polarised): 4.5 min on 32 vCPUs (AMD EPYC).", "Together these used 3.6 vCPU-hours."]}}